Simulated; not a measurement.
{"formula": "K2InCl3", "space_group": "Pmmn", "property": "electric field gradients and quadrupole couplings", "method": {"name": "r²SCAN+rVV10", "program": "dft", "known_error": "In our tests on 74 crystals, 83 quadrupole couplings of various elements lay typically 10% from the measured ones, and within 25% four times in five, though small ones can be far off."}, "notes": ["The gradients are for atoms at rest. Vzz is the tensor's principal value of largest size. A coupling is the size of eQVzz/h, for the isotope's tabulated quadrupole moment Q (Stone, IAEA, INDC(NDS)-0833, 2021). A site's number counts its element's sites in the structure's order.", "Spin–orbit coupling is left out, which can move the gradients at and beside In. In our tests it moved some heavy elements' by next to nothing, and Bi's in Bi₂Se₃ by over half.", "The remaining notes are on the crystal's structure and ground state.", "The gap of a halide in r²SCAN+rVV10 is typically 25 to 35% too narrow, by our tests."], "caution": "Some of these results are doubtful; see the notes after them.", "structure": {"origin_choice": 2, "cell": {"a": 4.375, "b": 13.18, "c": 6.315}, "sites": [["K", "4e", 0.25, 0.5876, 0.243], ["In", "2a", 0.25, 0.25, 0.2972], ["Cl", "2a", 0.25, 0.25, 0.8648], ["Cl", "4e", 0.25, 0.5779, 0.747]], "relaxed_in": "r²SCAN+rVV10", "starting_structure": "a calculated one from the Alexandria database"}, "values": {"sites": {"K": {"Vzz_1e21_V_per_m2": 0.79, "asymmetry": 0.85, "isotope": "39K", "quadrupole_coupling_size_MHz": 1.15, "highest_NQR_line_MHz": 0.64}, "In": {"Vzz_1e21_V_per_m2": -8.76, "asymmetry": 0.06, "isotope": "115In", "quadrupole_coupling_size_MHz": 163, "highest_NQR_line_MHz": 27.2}, "Cl1": {"Vzz_1e21_V_per_m2": 4.52, "asymmetry": 0.06, "Vzz_axis": "along c (towards a neighbouring In)", "isotope": "35Cl", "quadrupole_coupling_size_MHz": 8.93, "highest_NQR_line_MHz": 4.47}, "Cl2": {"Vzz_1e21_V_per_m2": -1.51, "asymmetry": 0.39, "Vzz_axis": "towards a neighbouring K", "isotope": "35Cl", "quadrupole_coupling_size_MHz": 2.98, "highest_NQR_line_MHz": 1.53}}}, "ground_state": {"method": "r²SCAN+rVV10", "program": "dft", "energy_above_hull_meV_per_atom": 48, "magnetic_order": "none"}, "notes_on_the_results": {"notes": ["By Löwdin's projections, Cl1's p orbital along the axis of Vzz holds 1.78 electrons, and the two across it 1.93 each on average; Cl2's p orbital along the axis of Vzz holds 1.93 electrons, and the two across it 1.87 each on average. These counts move charge from anions to cations, so they compare only between sites with like neighbours, and to about 0.03 electron. In our tests an imbalance of under 0.2 electron followed the gradient poorly.", "Where the asymmetry is near 1, Vzz's sign and axis say little.", "The remaining notes are on the crystal's structure and ground state.", "The crystal's relaxation moved far from the starting structure."]}, "run_times": {"this_property": ["r²SCAN+rVV10 single point with electric field gradients (12 atoms, 96 k-points): 18 s on 4 vCPUs (Intel Xeon).", "r²SCAN+rVV10 single point (12 atoms, 96 k-points): 28 s on 4 vCPUs (Intel Xeon).", "Together these used 3.1 vCPU-minutes."]}}